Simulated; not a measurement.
{"formula": "Ca(N3)2·2H2O", "space_group": "P2_1/c", "property": "spin–orbit splittings at the band edges", "method": {"name": "r²SCAN with spin–orbit coupling", "program": "dft", "known_error": "In our tests on 11 semiconductors with no atom heavier than tellurium, r²SCAN's split-off energies were typically 5% under the measured ones (in Carrier and Wei, arXiv:cond-mat/0403409), while its gaps are usually too narrow, and its spin splittings have had only one test against measurement (Sakano et al., arXiv:1205.3005)."}, "notes": ["The bands, and so the gap, were made self-consistent with spin–orbit coupling, with no atom moved.", "The crystal has an inversion, which with time reversal keeps every level twofold, so no band's spins are split.", "Coordinates of k are in the reciprocal axes of the conventional cell.", "The remaining notes are on the crystal's structure and ground state.", "r²SCAN makes azides too stable beside N₂. So an azide can seem stable though the real one would release energy by giving off N₂.", "The gap in r²SCAN+rVV10 is typically 20 to 30% too narrow, by our tests."], "values": {"r²SCAN_gap_without_the_coupling_eV": 4.67, "r²SCAN_gap_with_the_coupling_eV": 4.67, "valence_top_at": "zone-boundary point k = (0.5, 0, 0)", "conduction_bottom_at": "near k = (0, 0.25, 0)", "valence_spin_splitting_meV": 0, "valence_spin_splitting_coefficient_α_eV_Å": 0, "conduction_spin_splitting_meV": 0, "conduction_spin_splitting_coefficient_α_eV_Å": 0}, "structure": {"cell": {"a": 7.819, "b": 6.017, "c": 11.688, "beta": 111.74}, "sites": [["Ca", "4e", 0.1693, 0.2465, 0.4879], ["O", "4e", 0.0111, 0.0883, 0.6168], ["O", "4e", 0.1361, 0.5822, 0.6108], ["N", "4e", 0.2015, 0.5727, 0.3546], ["N", "4e", 0.3214, 0.1124, 0.3404], ["N", "4e", 0.3599, 0.6027, 0.373], ["N", "4e", 0.3583, 0.5846, 0.0992], ["N", "4e", 0.4816, 0.1003, 0.3707], ["N", "4e", 0.486, 0.1261, 0.1093], ["H", "4e", 0.0743, 0.7013, 0.8718], ["H", "4e", 0.0898, 0.0423, 0.7012], ["H", "4e", 0.1881, 0.5215, 0.6952], ["H", "4e", 0.229, 0.6942, 0.6089]], "relaxed_in": "r²SCAN+rVV10", "starting_structure": "a measured one from the Crystallography Open Database"}, "ground_state": {"method": "r²SCAN+rVV10", "program": "dft", "energy_above_hull_meV_per_atom": 239, "magnetic_order": "none"}, "notes_on_the_results": {"notes": ["Without the coupling, neither edge is a threefold level that lies clear of the other bands, so no split-off energy is given."]}, "run_times": {"this_property": ["r²SCAN single point, 2 runs (52 atoms): 8 s (24 k-points) and 9 s (72 k-points) on 16 vCPUs (AMD EPYC).", "r²SCAN single point with band energies, 3 runs (52 atoms, 24 k-points): from 11 s (bands at 10 k-points) to 24 s (bands at 65 k-points) on 16 vCPUs (AMD EPYC), summing to 57 s.", "r²SCAN+SOC single point with band energies (52 atoms, 24 k-points, with a search for the band edges over many further k-points): 28 s on 16 vCPUs (AMD EPYC).", "Together these used 27 vCPU-minutes."]}}